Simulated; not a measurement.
{"formula": "BaMg2Sb2", "space_group": "P-3m1", "property": "orbital make-up of the electronic states", "method": {"name": "r²SCAN+rVV10, with Löwdin's projections of the states", "program": "our DFT code", "known_error": "In our tests on 61 crystals, our DFT code and VASP agreed within 0.05 eV on a centre and 1 point on a share nine times in ten, but another choice of orbitals often changes a share by 10 to 60% of itself, and typically moves a centre by 0.1 eV, or by 0.3 for an early metal's d and 0.7 for a metal's p."}, "notes": ["Our DFT code projects the states on free atoms' orbitals, made orthogonal by Löwdin's method, and our own script averages over energy, so counts and shares are approximate.", "A shell's centre is the mean energy of the middle 80% of its filled states, over all its element's atoms, and its marks are the means around their 10% and 90% points. Its count includes its share of the bonds, so a formally empty shell has one too.", "Energies are from the valence-band top, and states are counted down to −17 eV. A shell may have gaps between its marks, so its centre is a mean and needn't be a level. Weight in a distant band can pull a mark far out, and the centre too.", "The shares of the highest filled and the lowest empty state are means over any states that are degenerate with them. Those within 0.3 eV can differ, since a flatter band nearby can outweigh that state.", "The rest of the states lies in shells that aren't named, such as most elements' outer s, or in no orbital, as between the atoms. Most metals' empty p shells aren't projected on, so their neighbours' counts and shares take in part of that weight.", "The empty d shell of Ba is projected on for the shares, and not for the counts.", "The d shell of Ba is wide enough to take in part of the neighbours' states, so its weight in the filled states can be too high.", "These states are calculated without spin–orbit coupling, which would split Ba 5p and Sb 5p.", "The remaining notes are on the crystal's structure and ground state.", "Without spin–orbit coupling, a narrow gap in r²SCAN+rVV10 of a compound of Sb, Te, Hg or Tl can be too wide as well as too narrow.", "With spin–orbit coupling a gap in r²SCAN+rVV10 is usually too narrow, so it needn't be nearer the real one than the gap without."], "caution": "The crystal's structure or ground state is in some doubt; see the notes after the results.", "values": {"filled_shells": {"Ba 5p": {"electrons_per_atom": 6.0, "centre_eV": -13.36, "lower_mark_eV": -13.5, "upper_mark_eV": -13.1}, "Sb 5s": {"electrons_per_atom": 1.8, "centre_eV": -8.57, "lower_mark_eV": -9.0, "upper_mark_eV": -7.1}, "Sb 5p": {"electrons_per_atom": 5.0, "centre_eV": -1.66, "lower_mark_eV": -3.2, "upper_mark_eV": -0.6}}, "shares_within_0.3_eV_of_the_valence_band_top_percent": {"Sb 5p": 92, "Ba 5d": 5, "the rest": 3}, "shares_within_0.3_eV_of_the_conduction_band_bottom_percent": {"Ba 5d": 66, "Sb 5p": 9, "Sb 5s": 1, "the rest": 23}, "shares_of_the_highest_filled_state_percent": {"Sb 5p": 97, "the rest": 3}, "shares_of_the_lowest_empty_state_percent": {"Ba 5d": 63, "Sb 5p": 9, "Sb 5s": 2, "the rest": 26}}, "structure": {"cell": {"a": 4.773, "c": 8.144}, "sites": [["Ba", "1a", 0, 0, 0], ["Mg", "2d", "1/3", "2/3", 0.3764], ["Sb", "2d", "1/3", "2/3", 0.7315]], "relaxed_in": "r²SCAN+rVV10", "starting_structure": "a measured one from the Crystallography Open Database"}, "ground_state": {"method": "r²SCAN+rVV10", "program": "our DFT code", "energy_above_hull_meV_per_atom": 0, "magnetic_order": "none"}, "notes_on_the_results": {"notes": ["The highest energy at which Ba 5p holds most of the states is −13.20 eV, and the next band begins 3.70 eV above that.", "The remaining notes are on the crystal's structure and ground state.", "Learned potentials relaxed some other structures of this formula and put them higher, and DFT didn't calculate them, so one may still be lower."]}, "run_times": {"this_property": ["Our DFT code, r²SCAN+rVV10 single point with density of states, 2 runs (5 atoms, 108 k-points, 1,372-point k-mesh for the density of states): 7 to 19 s each on 16 vCPUs (AMD EPYC).", "Of these, the runs added for the analysis of the shells used 1.9 vCPU-minutes.", "Of these, the runs added for the analysis of the band edges used 5.1 vCPU-minutes."]}}